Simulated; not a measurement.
{"formula": "La5Au2Sb", "space_group": "I4/mcm", "property": "electric field gradients and quadrupole couplings", "method": {"name": "r²SCAN", "program": "dft", "known_error": "These runs use the DFT code's usual PAW data, as the ground state did."}, "notes": ["The gradients are for atoms at rest. Vzz is the tensor's principal value of largest size. A coupling is the size of eQVzz/h, for the isotope's tabulated quadrupole moment Q (Stone, IAEA, INDC(NDS)-0833, 2021). A site's number counts its element's sites in the structure's order.", "Spin–orbit coupling is left out, which can move the gradients at and beside Au and Sb. In our tests it moved some heavy elements' by next to nothing, and Bi's in Bi₂Se₃ by over half.", "The gradients are those of the magnetic state, whose order, uneven filling of the orbitals or slight distortion can give a site a gradient or an asymmetry that the structure's symmetry forbids. Where it makes a site's atoms differ, the largest is given. An NQR line leaves out the hyperfine field of that order, which would split it."], "caution": "Some of these results are doubtful; see the notes after them.", "structure": {"cell": {"a": 8.507, "c": 13.679}, "sites": [["La", "4c", 0, 0, 0], ["La", "16l", 0.1571, 0.6571, 0.1439], ["Au", "8h", 0.3639, 0.8639, 0], ["Sb", "4a", 0, 0, 0.25]], "relaxed_in": "r²SCAN", "starting_structure": "a calculated one, made by putting other elements into a structure from the Materials Project or the Crystallography Open Database and relaxing it with the learned potential PET-OMat"}, "values": {"sites": {"La1": {"Vzz_1e21_V_per_m2": 2.92, "asymmetry": 0.0, "isotope": "139La", "quadrupole_coupling_size_MHz": 14.5, "highest_NQR_line_MHz": 3.11}, "La2": {"Vzz_1e21_V_per_m2": 5.41, "asymmetry": 0.07, "isotope": "139La", "quadrupole_coupling_size_MHz": 26.9, "highest_NQR_line_MHz": 5.77}, "Au": {"Vzz_1e21_V_per_m2": 7.38, "asymmetry": 0.56, "Vzz_axis": "along c", "isotope": "197Au", "quadrupole_coupling_size_MHz": 97.6, "highest_NQR_line_MHz": 51.3}, "Sb": {"Vzz_1e21_V_per_m2": -6.01, "asymmetry": 0.0, "isotope": "121Sb", "quadrupole_coupling_size_MHz": 78.9, "highest_NQR_line_MHz": 23.7}}}, "ground_state": {"method": "r²SCAN", "program": "dft", "energy_above_hull_meV_per_atom": 36, "magnetic_order": "ferromagnetic"}, "notes_on_the_results": {"notes": ["By Löwdin's projections in the DFT code, Au's d orbitals hold 9.52 electrons, and dxy + dx²−y² − (dxz + dyz)/2 − dz² is −0.02, with z along the axis of Vzz. These counts move charge from anions to cations, so they compare only between sites with like neighbours, and to about 0.03 electron. A positive imbalance makes Vzz more positive, but uneven p orbitals, which aren't counted, often outweigh it.", "The gradient at Au is less sure than the known error says. Those of linear gold(I) were 11 to 38% too small, and those of square-planar gold(III) up to 1.9 mm/s off, most of all where the measured one is near zero.", "At La1, La2 and Sb, a coarser mesh of k-points may change the gradient by up to a quarter, or by 0.04 × 10²¹ V/m² where it is small.", "The remaining notes are on the crystal's structure and ground state.", "DFT often gives a metal weak moments that the real one lacks, so this one's may not be real."]}, "run_times": {"this_property": ["r²SCAN single point with electric field gradients (16 atoms, 432 k-points, spin-polarised): 1.8 min on 16 vCPUs (Intel Xeon).", "r²SCAN single point with electric field gradients on a coarser k-mesh as a check (16 atoms, 200 k-points, spin-polarised): 6.2 min on 4 vCPUs (Intel Xeon).", "r²SCAN single point, 2 runs (16 atoms, 200 k-points, spin-polarised): 91 s to 3.6 min each on 16 vCPUs (Intel Xeon).", "Together these used 2.3 vCPU-hours."]}}